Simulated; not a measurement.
{"formula": "CaZnSnF6", "space_group": "P312", "property": "Mössbauer parameters", "of": {"nucleus": "119Sn"}, "method": {"name": "r²SCAN", "program": "dft", "known_error": "In our tests its isomer shifts missed 27 measured ones by 0.12 mm/s on average, and its splittings were typically a quarter off, and too large for tin(II)."}, "notes": ["The parameters are for atoms at rest. Velocities are for the γ ray of 23.87 keV. The splitting has the sign of eQVzz, for the excited level's tabulated quadrupole moment Q of −132 mb (Stone, IAEA, INDC(NDS)-0833, 2021).", "The isomer shift is against CaSnO₃ or SnO₂, from the density at the nucleus by a straight line that is fitted to the measured shifts of 27 sites. How well it ranks similar crystals hasn't been tested.", "Spin–orbit coupling is left out, which can move the gradients at and beside Sn. In our tests it moved some heavy elements' by next to nothing, and Bi's in Bi₂Se₃ by over half.", "The remaining notes are on the crystal's structure and ground state.", "The gap of a halide in r²SCAN is typically 25 to 35% too narrow, by our tests."], "values": {"sites": {"Sn": {"isomer_shift_mm_per_s": 4.58, "quadrupole_splitting_mm_per_s": 0.01, "Vzz_1e21_V_per_m2": -0.167, "asymmetry": 0, "Vzz_axis": "along c"}}}, "structure": {"cell": {"a": 5.631, "c": 5.004}, "sites": [["Ca", "1a", 0, 0, 0], ["Zn", "1c", "1/3", "2/3", 0], ["Sn", "1f", "2/3", "1/3", 0.5], ["F", "6l", 0.0322, 0.3606, 0.2238]], "relaxed_in": "r²SCAN", "starting_structure": "a calculated one from the Alexandria database"}, "ground_state": {"method": "r²SCAN", "program": "dft", "energy_above_hull_meV_per_atom": 111, "magnetic_order": "none"}, "notes_on_the_results": {"notes": ["By Löwdin's projections, Sn's valence shell holds 1.91 s and 0.86 p electrons, of which the p orbital along the axis of Vzz holds 0.29 electrons, and the two across it 0.28 each on average. These counts move charge from anions to cations, so they compare only between sites with like neighbours, and to about 0.03 electron. In our tests an imbalance of under 0.2 electron followed the gradient poorly. In a few test crystals an s electron was worth about +3.6 mm/s of shift, and a p electron −0.4."]}, "run_times": {"this_property": ["r²SCAN single point with electric field gradients (9 atoms, 324 k-points): 10 s on 4 vCPUs (AMD EPYC).", "r²SCAN single point (9 atoms, 324 k-points): 12 s on 4 vCPUs (AMD EPYC).", "Together these used 88 vCPU-seconds."]}}